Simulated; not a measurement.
{"material": "amorphous Ta₀.₉Al₀.₁O₂.₄ on Ge", "family": "amorphous insulators on silicon, germanium and other cubic channels", "design": {"channel": "Ge", "host": "Ta", "guest": "Al", "share": 0.1, "nitrogen": 0}, "what": "one periodic stack of amorphous Ta₀.₉Al₀.₁O₂.₄ and Ge(001), with two interfaces", "formula": "Al4Ta32Ge88O102", "method": "A stack is periodic, with two abrupt interfaces on Ge(001), and has no native oxide, interlayer, hydrogen or fixed charge. The insulator has just enough extra anions to take the electrons of the faces' cut bonds. The insulator was melted and quenched between the faces by the learned potential PET-MAD, with every mass set to 25 u, under restraints that keep the channel whole, its back bonds free of anions, the anions apart and the film unpolarised. Then r²SCAN relaxed it for up to about eight steps at one k-point, with the channel's inner planes held, and lined up the two sides by the potentials at their atoms. The insulator's edges are medians over 6 cells of the glass alone, which PET-MAD quenched and r²SCAN relaxed. They are from PBE0 with 1/ε∞ of exact exchange, in one snapshot of PET-MAD's zero-point and 300 K vibrations. The channel's edges are HSE06's at r²SCAN's lattice, with the valence edge raised as spin–orbit coupling raises r²SCAN's. The code is our DFT code, but for the channel's lattice and spin–orbit shift and the glass's ε∞, which are VASP's.", "check_against_measurements": {"summary": "This method failed its check, against internal photoemission from one group on 12 channels and photoemission from seven groups on silicon. Between channels, a change in the insulator's conduction edge over the channel's valence edge was 0.68 eV off (root mean square), where 0.5 was allowed and predicting no change gives 0.70. A change of insulator was 0.69 eV off for electrons, against 0.64, and 0.87 for holes, against 0.92. Without silica, both were about twice as far off as predicting no change. Against internal photoemission, the conduction edges of insulators other than silica lay 0.5 eV too low on silicon, on average, and 0.5 eV too high on germanium. Barriers for holes were 0.7 eV too high on average, and Al₂O₃'s and HfO₂'s on silicon 0.9 to 2.3 eV too high. Nine of the alloy channels weren't compared, SiGe among them. The channel's gap, which the barrier for electrons subtracts, is unchecked, as are the density, the permittivity and the bonds.", "properties": {}}, "caveats": ["The potential feels no long-range field, and it sets where the ions near the interface end up, and so the interface's dipole. Melting eight pairs again in r²SCAN moved their mean barriers by up to 0.7 eV, and the standard errors leave that out.", "A stack has a gap if r²SCAN gives it over 0.3 eV at its one k-point. The others are averaged in, and the mean is unsound if they are the majority.", "By our own rule, a cell is partly crystallised if its cations' strongest Bragg peak is over half a perfect crystal's. Glassy ones have 0.15 to 0.4 of it, and some lie between.", "The hybrid's gaps of these glasses can miss those of real films by about 2 eV either way. Silica's is 9.9 eV against a measured 8.9 (Afanas'ev and Stesmans, 2000)."], "this_stack": {"electron_barrier_ev": 1.463, "hole_barrier_ev": 3.662, "r2scan_gap_at_one_k_point_ev": 0.745}, "mean_of_all_stacks": {"electron_barrier_ev": 1.615, "hole_barrier_ev": 3.513, "percent_with_a_gap": 90.0}, "partly_crystallised": false, "strongest_bragg_peak_of_the_cations": 0.252, "mean_atom_of_the_channel_faces": {"bonds_to_insulator_anions": 2.188, "bonds_to_insulator_cations": 0.0, "bonds_along_the_face": 0.0, "share_with_under_four_bonds": 0.0}, "largest_force_left_ev_angstrom": 0.092, "quench_ps": 14.1, "structure_from_learned_potential": {"lattice_angstrom": [[11.361, 0.0, 0.0], [0.0, 11.361, 0.0], [0.0, 0.0, 33.309]], "sites_fractional": [["Ge", 0.0358, 0.0358, 0.4301], ["Ge", 0.2621, 0.2298, 0.4234], ["Ge", 0.0347, 0.5512, 0.4316], ["Ge", 0.2453, 0.7438, 0.4135], ["Ge", 0.4397, 0.9541, 0.4245], ["Ge", 0.739, 0.2423, 0.4466], ["Ge", 0.5293, 0.5153, 0.4209], ["Ge", 0.7327, 0.7305, 0.4157], ["Ge", 0.1294, 0.3804, 0.392], ["Ge", 0.3773, 0.1143, 0.3773], ["Ge", 0.1147, 0.8821, 0.382], ["Ge", 0.3794, 0.6163, 0.3792], ["Ge", 0.6413, 0.3601, 0.3854], ["Ge", 0.8727, 0.1379, 0.3922], ["Ge", 0.6144, 0.8823, 0.385], ["Ge", 0.8845, 0.6211, 0.3804], ["Ge", 0.9993, 0.2568, 0.3458], ["Ge", 0.2442, 0.997, 0.3386], ["Ge", 0.9988, 0.7531, 0.3395], ["Ge", 0.2466, 0.4927, 0.3417], ["Ge", 0.5053, 0.251, 0.3411], ["Ge", 0.7521, 0.0074, 0.3451], ["Ge", 0.5014, 0.7516, 0.3402], ["Ge", 0.7504, 0.4954, 0.341], ["Ge", 0.125, 0.125, 0.2984], ["Ge", 0.375, 0.375, 0.2984], ["Ge", 0.125, 0.625, 0.2984], ["Ge", 0.375, 0.875, 0.2984], ["Ge", 0.625, 0.125, 0.2984], ["Ge", 0.875, 0.375, 0.2984], ["Ge", 0.625, 0.625, 0.2984], ["Ge", 0.875, 0.875, 0.2984], ["Ge", 0.0, 0.0, 0.2558], ["Ge", 0.25, 0.25, 0.2558], ["Ge", 0.0, 0.5, 0.2558], ["Ge", 0.25, 0.75, 0.2558], ["Ge", 0.5, 0.0, 0.2558], ["Ge", 0.75, 0.25, 0.2558], ["Ge", 0.5, 0.5, 0.2558], ["Ge", 0.75, 0.75, 0.2558], ["Ge", 0.125, 0.375, 0.2132], ["Ge", 0.375, 0.125, 0.2132], ["Ge", 0.125, 0.875, 0.2132], ["Ge", 0.375, 0.625, 0.2132], ["Ge", 0.625, 0.375, 0.2132], ["Ge", 0.875, 0.125, 0.2132], ["Ge", 0.625, 0.875, 0.2132], ["Ge", 0.875, 0.625, 0.2132], ["Ge", 0.0, 0.25, 0.1705], ["Ge", 0.25, 0.0, 0.1705], ["Ge", 0.0, 0.75, 0.1705], ["Ge", 0.25, 0.5, 0.1705], ["Ge", 0.5, 0.25, 0.1705], ["Ge", 0.75, 0.0, 0.1705], ["Ge", 0.5, 0.75, 0.1705], ["Ge", 0.75, 0.5, 0.1705], ["Ge", 0.125, 0.125, 0.1279], ["Ge", 0.375, 0.375, 0.1279], ["Ge", 0.125, 0.625, 0.1279], ["Ge", 0.375, 0.875, 0.1279], ["Ge", 0.625, 0.125, 0.1279], ["Ge", 0.875, 0.375, 0.1279], ["Ge", 0.625, 0.625, 0.1279], ["Ge", 0.875, 0.875, 0.1279], ["Ge", 0.9937, 0.0062, 0.0837], ["Ge", 0.249, 0.2532, 0.0853], ["Ge", 0.9994, 0.5016, 0.0853], ["Ge", 0.2505, 0.7569, 0.0822], ["Ge", 0.5021, 0.9965, 0.0868], ["Ge", 0.7465, 0.2553, 0.0859], ["Ge", 0.4949, 0.505, 0.0843], ["Ge", 0.7579, 0.7479, 0.0844], ["Ge", 0.1255, 0.3813, 0.0426], ["Ge", 0.3767, 0.122, 0.0473], ["Ge", 0.1201, 0.8854, 0.04], ["Ge", 0.384, 0.6355, 0.0383], ["Ge", 0.6125, 0.371, 0.0439], ["Ge", 0.8738, 0.143, 0.0414], ["Ge", 0.6329, 0.8816, 0.0448], ["Ge", 0.8679, 0.6093, 0.0404], ["Ge", 0.0327, 0.2318, 0.9939], ["Ge", 0.2468, 0.0258, 0.0002], ["Ge", 0.0167, 0.7286, 0.0027], ["Ge", 0.2348, 0.5268, 0.9993], ["Ge", 0.4926, 0.2364, 0.0003], ["Ge", 0.7139, 0.0428, 0.0033], ["Ge", 0.5502, 0.7348, 0.0], ["Ge", 0.7189, 0.4887, 0.9947], ["O", 0.9571, 0.5724, 0.479], ["O", 0.9986, 0.0284, 0.4822], ["O", 0.1873, 0.177, 0.9871], ["O", 0.7707, 0.8299, 0.8049], ["O", 0.6859, 0.2118, 0.595], ["O", 0.5555, 0.8634, 0.7753], ["Ta", 0.7261, 0.1224, 0.5447], ["Ta", 0.8656, 0.2973, 0.6095], ["O", 0.5946, 0.2072, 0.7263], ["Ta", 0.7287, 0.4837, 0.6641], ["O", 0.8209, 0.3565, 0.7899], ["O", 0.2353, 0.1368, 0.908], ["O", 0.8238, 0.0025, 0.5586], ["O", 0.5511, 0.4707, 0.5633], ["O", 0.1361, 0.6398, 0.9836], ["O", 0.6959, 0.8347, 0.8815], ["O", 0.9761, 0.5708, 0.9151], ["O", 0.5784, 0.4043, 0.6451], ["O", 0.834, 0.4345, 0.962], ["O", 0.6365, 0.185, 0.809], ["Ta", 0.9887, 0.6663, 0.66], ["O", 0.2471, 0.009, 0.8428], ["O", 0.9802, 0.786, 0.9544], ["Al", 0.1397, 0.4395, 0.6258], ["O", 0.1016, 0.5838, 0.6309], ["O", 0.9068, 0.1352, 0.6324], ["Ta", 0.2433, 0.2751, 0.9348], ["O", 0.1628, 0.9552, 0.6743], ["O", 0.6392, 0.6125, 0.9031], ["O", 0.1484, 0.6551, 0.4435], ["O", 0.5661, 0.4019, 0.7817], ["O", 0.7335, 0.3806, 0.4747], ["O", 0.8188, 0.1512, 0.743], ["O", 0.4466, 0.0122, 0.7134], ["O", 0.5628, 0.817, 0.6848], ["O", 0.855, 0.7748, 0.6889], ["Ta", 0.9824, 0.1775, 0.5089], ["O", 0.4148, 0.493, 0.7194], ["O", 0.1773, 0.6322, 0.8933], ["Ta", 0.6741, 0.2891, 0.7673], ["Al", 0.5529, 0.5045, 0.7413], ["O", 0.1818, 0.1455, 0.6204], ["Ta", 0.6058, 0.1421, 0.8637], ["O", 0.5459, 0.8048, 0.953], ["O", 0.582, 0.6503, 0.7515], ["O", 0.3567, 0.1714, 0.5363], ["Ta", 0.7202, 0.8094, 0.6618], ["O", 0.9463, 0.7514, 0.6166], ["Ta", 0.6435, 0.7218, 0.7982], ["O", 0.5394, 0.7033, 0.8387], ["O", 0.4657, 0.4463, 0.8839], ["Ta", 0.312, 0.5324, 0.8944], ["O", 0.6046, 0.4335, 0.9575], ["Ta", 0.1535, 0.4136, 0.8246], ["O", 0.7288, 0.9949, 0.6764], ["Ta", 0.8762, 0.0838, 0.923], ["O", 0.3469, 0.8352, 0.4397], ["O", 0.6045, 0.1398, 0.9829], ["O", 0.9707, 0.0687, 0.6966], ["Ta", 0.5587, 0.3338, 0.5959], ["O", 0.8726, 0.2428, 0.91], ["O", 0.0047, 0.3911, 0.8602], ["O", 0.1997, 0.4066, 0.6728], ["Ta", 0.2456, 0.1038, 0.7985], ["O", 0.6712, 0.6386, 0.9915], ["O", 0.1202, 0.1926, 0.5423], ["O", 0.9411, 0.7674, 0.8644], ["O", 0.0226, 0.9009, 0.7502], ["O", 0.3138, 0.9733, 0.9563], ["Al", 0.8864, 0.8675, 0.5841], ["O", 0.464, 0.087, 0.8786], ["Ta", 0.2838, 0.3963, 0.7196], ["Ta", 0.8712, 0.476, 0.8236], ["O", 0.7631, 0.5948, 0.8096], ["O", 0.0177, 0.9543, 0.6021], ["O", 0.5851, 0.0595, 0.5299], ["Ta", 0.2961, 0.9675, 0.898], ["O", 0.2748, 0.5182, 0.8361], ["O", 0.9479, 0.9774, 0.8891], ["Ta", 0.8479, 0.6742, 0.5028], ["O", 0.415, 0.2638, 0.6025], ["O", 0.2368, 0.9784, 0.7588], ["O", 0.0116, 0.353, 0.6197], ["O", 0.3421, 0.2461, 0.7161], ["Ta", 0.0612, 0.0517, 0.6415], ["O", 0.3643, 0.2555, 0.4625], ["Ta", 0.2536, 0.2304, 0.5757], ["O", 0.0188, 0.5162, 0.8028], ["O", 0.2046, 0.2568, 0.8205], ["O", 0.2215, 0.3871, 0.5842], ["O", 0.3976, 0.263, 0.9578], ["O", 0.5951, 0.185, 0.453], ["O", 0.7882, 0.2887, 0.6667], ["O", 0.4994, 0.4811, 0.4739], ["O", 0.792, 0.4472, 0.8771], ["Ta", 0.5468, 0.7572, 0.8983], ["O", 0.9997, 0.2838, 0.4715], ["Al", 0.451, 0.1521, 0.7346], ["O", 0.0801, 0.1353, 0.7747], ["O", 0.6815, 0.6378, 0.6563], ["O", 0.6348, 0.6241, 0.4358], ["Ta", 0.9532, 0.0466, 0.7634], ["O", 0.168, 0.8607, 0.902], ["O", 0.4212, 0.8679, 0.8854], ["O", 0.7987, 0.158, 0.4927], ["Ta", 0.0492, 0.7324, 0.9059], ["O", 0.6325, 0.2766, 0.8914], ["O", 0.8908, 0.0129, 0.8127], ["Ta", 0.1684, 0.8666, 0.7215], ["O", 0.1942, 0.4172, 0.7659], ["O", 0.2259, 0.3701, 0.8878], ["O", 0.7406, 0.0506, 0.8756], ["Ta", 0.813, 0.1289, 0.6852], ["Ta", 0.8284, 0.895, 0.854], ["O", 0.8803, 0.245, 0.5549], ["O", 0.0666, 0.3277, 0.9478], ["O", 0.3997, 0.1385, 0.7844], ["Ta", 0.6182, 0.4491, 0.9028], ["Ta", 0.4711, 0.8599, 0.7278], ["O", 0.2794, 0.4685, 0.9514], ["O", 0.7683, 0.0004, 0.9559], ["O", 0.5865, 0.2836, 0.5281], ["O", 0.9013, 0.7755, 0.5405], ["O", 0.4361, 0.0163, 0.4727], ["O", 0.8884, 0.5339, 0.6729], ["O", 0.7751, 0.4355, 0.6072], ["O", 0.6814, 0.4425, 0.7182], ["O", 0.7463, 0.8505, 0.6098], ["O", 0.3206, 0.787, 0.7255], ["Ta", 0.9316, 0.4116, 0.9159], ["O", 0.7996, 0.7764, 0.4626], ["O", 0.4108, 0.6529, 0.9102], ["O", 0.9886, 0.1032, 0.9634], ["Ta", 0.6191, 0.4477, 0.5097], ["Ta", 0.4749, 0.1619, 0.4943], ["O", 0.7225, 0.582, 0.5208], ["O", 0.0955, 0.7293, 0.6996], ["O", 0.1691, 0.1138, 0.4398]]}, "structure_after_r2scan": {"lattice_angstrom": [[11.361, 0.0, 0.0], [0.0, 11.361, 0.0], [0.0, 0.0, 33.309]], "sites_fractional": [["Ge", 0.0363, 0.0296, 0.4282], ["Ge", 0.2586, 0.2257, 0.4231], ["Ge", 0.0351, 0.5502, 0.4305], ["Ge", 0.2454, 0.7393, 0.4128], ["Ge", 0.4383, 0.9498, 0.4233], ["Ge", 0.7302, 0.2325, 0.4443], ["Ge", 0.5273, 0.5122, 0.42], ["Ge", 0.7318, 0.7266, 0.416], ["Ge", 0.1287, 0.3785, 0.3926], ["Ge", 0.3763, 0.1131, 0.3775], ["Ge", 0.1168, 0.8781, 0.3814], ["Ge", 0.3785, 0.6129, 0.3787], ["Ge", 0.6387, 0.3575, 0.3858], ["Ge", 0.8728, 0.1328, 0.3931], ["Ge", 0.6154, 0.8793, 0.3859], ["Ge", 0.8843, 0.62, 0.3806], ["Ge", 0.9976, 0.2554, 0.3461], ["Ge", 0.244, 0.9967, 0.3381], ["Ge", 0.998, 0.7516, 0.339], ["Ge", 0.2448, 0.4907, 0.341], ["Ge", 0.5044, 0.2498, 0.3406], ["Ge", 0.7508, 0.0054, 0.3448], ["Ge", 0.5012, 0.7504, 0.3401], ["Ge", 0.7488, 0.4934, 0.3411], ["Ge", 0.125, 0.125, 0.2984], ["Ge", 0.375, 0.375, 0.2984], ["Ge", 0.125, 0.625, 0.2984], ["Ge", 0.375, 0.875, 0.2984], ["Ge", 0.625, 0.125, 0.2984], ["Ge", 0.875, 0.375, 0.2984], ["Ge", 0.625, 0.625, 0.2984], ["Ge", 0.875, 0.875, 0.2984], ["Ge", 0.0, 0.0, 0.2558], ["Ge", 0.25, 0.25, 0.2558], ["Ge", 0.0, 0.5, 0.2558], ["Ge", 0.25, 0.75, 0.2558], ["Ge", 0.5, 0.0, 0.2558], ["Ge", 0.75, 0.25, 0.2558], ["Ge", 0.5, 0.5, 0.2558], ["Ge", 0.75, 0.75, 0.2558], ["Ge", 0.125, 0.375, 0.2132], ["Ge", 0.375, 0.125, 0.2132], ["Ge", 0.125, 0.875, 0.2132], ["Ge", 0.375, 0.625, 0.2132], ["Ge", 0.625, 0.375, 0.2132], ["Ge", 0.875, 0.125, 0.2132], ["Ge", 0.625, 0.875, 0.2132], ["Ge", 0.875, 0.625, 0.2132], ["Ge", 0.0, 0.25, 0.1705], ["Ge", 0.25, 0.0, 0.1705], ["Ge", 0.0, 0.75, 0.1705], ["Ge", 0.25, 0.5, 0.1705], ["Ge", 0.5, 0.25, 0.1705], ["Ge", 0.75, 0.0, 0.1705], ["Ge", 0.5, 0.75, 0.1705], ["Ge", 0.75, 0.5, 0.1705], ["Ge", 0.125, 0.125, 0.1279], ["Ge", 0.375, 0.375, 0.1279], ["Ge", 0.125, 0.625, 0.1279], ["Ge", 0.375, 0.875, 0.1279], ["Ge", 0.625, 0.125, 0.1279], ["Ge", 0.875, 0.375, 0.1279], ["Ge", 0.625, 0.625, 0.1279], ["Ge", 0.875, 0.875, 0.1279], ["Ge", 0.9957, 0.0032, 0.0839], ["Ge", 0.2495, 0.2512, 0.0857], ["Ge", 0.0013, 0.4986, 0.085], ["Ge", 0.2515, 0.755, 0.0825], ["Ge", 0.5035, 0.9949, 0.0875], ["Ge", 0.7477, 0.2535, 0.086], ["Ge", 0.4963, 0.5032, 0.0846], ["Ge", 0.7592, 0.7457, 0.0846], ["Ge", 0.1253, 0.3742, 0.0415], ["Ge", 0.3774, 0.1189, 0.0477], ["Ge", 0.1207, 0.881, 0.0393], ["Ge", 0.383, 0.6319, 0.0383], ["Ge", 0.6141, 0.3693, 0.0438], ["Ge", 0.8732, 0.1375, 0.0417], ["Ge", 0.6324, 0.8774, 0.0451], ["Ge", 0.8698, 0.6075, 0.0403], ["Ge", 0.0328, 0.2215, 0.9943], ["Ge", 0.2507, 0.0189, 0.001], ["Ge", 0.0187, 0.7224, 0.0028], ["Ge", 0.2356, 0.5205, 0.9999], ["Ge", 0.4961, 0.2311, 0.0016], ["Ge", 0.7141, 0.0374, 0.0046], ["Ge", 0.5476, 0.7319, 0.0009], ["Ge", 0.7241, 0.4883, 0.9967], ["O", 0.9563, 0.5613, 0.4781], ["O", 0.9959, 0.0177, 0.4802], ["O", 0.189, 0.1684, 0.987], ["O", 0.7668, 0.8154, 0.8055], ["O", 0.6792, 0.195, 0.5942], ["O", 0.5465, 0.8408, 0.7762], ["Ta", 0.7212, 0.1015, 0.5443], ["Ta", 0.8581, 0.2767, 0.6099], ["O", 0.5879, 0.184, 0.7271], ["Ta", 0.718, 0.4606, 0.6645], ["O", 0.815, 0.3355, 0.7919], ["O", 0.2409, 0.13, 0.9082], ["O", 0.8128, 0.9783, 0.5598], ["O", 0.5432, 0.4552, 0.5634], ["O", 0.1352, 0.6307, 0.9836], ["O", 0.6947, 0.8206, 0.8819], ["O", 0.9824, 0.5596, 0.9127], ["O", 0.5721, 0.3825, 0.6442], ["O", 0.8404, 0.4341, 0.9632], ["O", 0.6325, 0.1566, 0.8087], ["Ta", 0.9767, 0.6433, 0.6631], ["O", 0.2423, 0.9942, 0.8438], ["O", 0.9807, 0.7742, 0.9537], ["Al", 0.1315, 0.4177, 0.6281], ["O", 0.0901, 0.5613, 0.6341], ["O", 0.8968, 0.1134, 0.6332], ["Ta", 0.2445, 0.2657, 0.9363], ["O", 0.1496, 0.9311, 0.6762], ["O", 0.6381, 0.6003, 0.9048], ["O", 0.1469, 0.6543, 0.4435], ["O", 0.5631, 0.3761, 0.7837], ["O", 0.7258, 0.3647, 0.4756], ["O", 0.8122, 0.1368, 0.743], ["O", 0.4385, 0.9903, 0.7141], ["O", 0.5519, 0.7923, 0.6868], ["O", 0.8395, 0.7512, 0.6917], ["Ta", 0.974, 0.165, 0.5069], ["O", 0.4129, 0.4672, 0.7218], ["O", 0.1821, 0.6281, 0.893], ["Ta", 0.671, 0.2639, 0.7682], ["Al", 0.5505, 0.48, 0.7439], ["O", 0.172, 0.1192, 0.6196], ["Ta", 0.5995, 0.1247, 0.8641], ["O", 0.544, 0.8007, 0.9532], ["O", 0.5821, 0.6248, 0.7544], ["O", 0.3476, 0.1554, 0.5365], ["Ta", 0.7081, 0.7865, 0.6632], ["O", 0.9318, 0.728, 0.6198], ["Ta", 0.6418, 0.7036, 0.7998], ["O", 0.5379, 0.6842, 0.8403], ["O", 0.4647, 0.4374, 0.8859], ["Ta", 0.3121, 0.5218, 0.8951], ["O", 0.615, 0.4175, 0.9577], ["Ta", 0.152, 0.3958, 0.8267], ["O", 0.7203, 0.9713, 0.6777], ["Ta", 0.8751, 0.0747, 0.9243], ["O", 0.3503, 0.8279, 0.4383], ["O", 0.6057, 0.1334, 0.9834], ["O", 0.96, 0.0486, 0.6974], ["Ta", 0.5491, 0.3145, 0.5942], ["O", 0.8663, 0.2349, 0.9138], ["O", 0.0012, 0.3714, 0.8609], ["O", 0.1959, 0.3855, 0.6743], ["Ta", 0.2408, 0.0856, 0.7991], ["O", 0.6611, 0.631, 0.9902], ["O", 0.1103, 0.1808, 0.5417], ["O", 0.9429, 0.7598, 0.8636], ["O", 0.0134, 0.8853, 0.7523], ["O", 0.3168, 0.9648, 0.9569], ["Al", 0.8749, 0.8432, 0.5859], ["O", 0.4576, 0.0689, 0.8805], ["Ta", 0.2799, 0.3738, 0.7211], ["Ta", 0.8693, 0.4566, 0.8245], ["O", 0.7622, 0.5772, 0.8113], ["O", 0.0048, 0.9294, 0.6041], ["O", 0.5777, 0.0463, 0.5298], ["Ta", 0.3009, 0.9594, 0.8986], ["O", 0.2727, 0.5029, 0.8367], ["O", 0.9441, 0.9685, 0.8893], ["Ta", 0.8453, 0.659, 0.5029], ["O", 0.4069, 0.2452, 0.6024], ["O", 0.2292, 0.9577, 0.7601], ["O", 0.0039, 0.3305, 0.6221], ["O", 0.3323, 0.221, 0.7191], ["Ta", 0.0511, 0.0285, 0.6425], ["O", 0.3583, 0.2493, 0.4637], ["Ta", 0.2422, 0.2102, 0.5757], ["O", 0.017, 0.4961, 0.8035], ["O", 0.2031, 0.2382, 0.8222], ["O", 0.213, 0.3665, 0.5864], ["O", 0.3986, 0.2568, 0.9593], ["O", 0.5886, 0.1718, 0.4529], ["O", 0.7789, 0.268, 0.6665], ["O", 0.4967, 0.4749, 0.473], ["O", 0.7922, 0.435, 0.8785], ["Ta", 0.5443, 0.7433, 0.8999], ["O", 0.9923, 0.2735, 0.4705], ["Al", 0.4452, 0.1289, 0.7357], ["O", 0.0751, 0.1193, 0.7749], ["O", 0.6702, 0.6144, 0.6572], ["O", 0.6343, 0.6183, 0.435], ["Ta", 0.9465, 0.0326, 0.7639], ["O", 0.1682, 0.855, 0.9032], ["O", 0.4189, 0.8523, 0.8847], ["O", 0.7928, 0.1412, 0.4928], ["Ta", 0.0523, 0.7262, 0.9053], ["O", 0.6245, 0.2652, 0.8877], ["O", 0.8819, 0.0027, 0.8131], ["Ta", 0.1574, 0.8444, 0.7237], ["O", 0.1923, 0.3957, 0.7675], ["O", 0.2217, 0.3612, 0.8888], ["O", 0.736, 0.039, 0.8774], ["Ta", 0.8019, 0.1081, 0.6854], ["Ta", 0.8258, 0.8836, 0.8547], ["O", 0.8752, 0.2238, 0.5557], ["O", 0.066, 0.3179, 0.9483], ["O", 0.3967, 0.1152, 0.7859], ["Ta", 0.6203, 0.4365, 0.9036], ["Ta", 0.4598, 0.8382, 0.7294], ["O", 0.278, 0.46, 0.9516], ["O", 0.7696, 0.9914, 0.9576], ["O", 0.5754, 0.271, 0.5281], ["O", 0.8985, 0.7539, 0.5425], ["O", 0.4292, 0.0079, 0.4721], ["O", 0.8779, 0.5114, 0.6756], ["O", 0.7728, 0.4179, 0.608], ["O", 0.675, 0.4178, 0.7189], ["O", 0.7339, 0.8264, 0.6109], ["O", 0.3096, 0.7646, 0.7269], ["Ta", 0.9341, 0.4027, 0.9175], ["O", 0.7959, 0.765, 0.4643], ["O", 0.4111, 0.6409, 0.9135], ["O", 0.9915, 0.0929, 0.9634], ["Ta", 0.6125, 0.4365, 0.5096], ["Ta", 0.4673, 0.1523, 0.4941], ["O", 0.7191, 0.5666, 0.5205], ["O", 0.0806, 0.7065, 0.7036], ["O", 0.1683, 0.107, 0.4389]]}, "definitions": "The barrier for holes is the channel's valence edge less the insulator's, and that for electrons is the insulator's conduction edge less the channel's. By our own rule, the glass's valence edge passes over one filled level for every 20 anions, which in oxides usually puts it 0.2 to 0.7 eV under the highest, and with nitrogen can put it further. Its conduction edge passes over up to as many empty levels that are spread over fewer than ten atoms.", "run_times": ["r²SCAN and HSE06 on the channel's crystal in our DFT code (8 atoms): 44 s on 16 vCPUs (Intel Xeon).", "melt, quench and vibrations of the glass with PET-MAD, 6 runs (102 atoms): 797 to 1,451 s each on 4 vCPUs (AMD EPYC, Intel Xeon).", "r²SCAN relaxation of the glass in our DFT code, 6 runs (102 atoms): 92 to 294 s each on 16 vCPUs (AMD EPYC).", "levels of the glass in our DFT code, once with HSE06 and twice with dielectric-dependent PBE0, 6 runs (102 atoms): 207 to 438 s each on 16 vCPUs (AMD EPYC, Intel Xeon).", "melt and quench of the insulator on the channel with PET-MAD, 10 runs (226 atoms): 741 to 2,084 s each on 16 vCPUs (AMD EPYC, Intel Xeon).", "r²SCAN relaxation of the stack in our DFT code, 10 runs (226 atoms): 244 to 686 s each on 16 vCPUs (AMD EPYC, Intel Xeon)."]}